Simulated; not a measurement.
{"formula": "Ti2InC", "space_group": "P6_3/mmc", "property": "relaxed structure and ground state", "method": {"name": "HSEsol", "program": "dft", "in_general": "The crystal is relaxed with density functional theory in a plane-wave PAW code, using HSEsol, a hybrid of PBEsol with a quarter of exact exchange at short range, with spin. DFT starts from a learned potential's guess (PET-MAD or PET-OMat) where that lies near the starting structure, and from the starting structure too where the guess goes far. A few collinear magnetic orders are tried wherever a moment survives, and the relaxation keeps the starting symmetry unless such an order lowers it. All this is at 0 K, for perfectly ordered crystals, without zero-point energy, spin–orbit coupling, a Hubbard U or long-range dispersion forces. Here r²SCAN relaxes each crystal first and searches its magnetic orders. HSEsol then relaxes it again on a coarser k-mesh, and its energy is corrected to the usual mesh by the change that r²SCAN shows between the two. In HSE06, where we tested it, that leaves an error of about 2 meV per atom in an insulator, and up to 20 in a metal. Where both functionals give a crystal no moments and a gap of over 0.15 eV, and r²SCAN shows that the coarser mesh displaces its structure, that is corrected in the same way.", "caveats": ["HSEsol keeps HSE06's screening length, which HSE06's authors chose partly by its agreement with 13 solids' measured band gaps."]}, "notes": ["HSEsol began from r²SCAN's result, and ran on a coarser k-mesh. Its energy is corrected to the usual mesh by the change that r²SCAN shows between the two, which in a metal leaves it uncertain by 5 to 20 meV per atom."], "values": {"volume_Å3_per_atom": 14.49, "density_g_per_cm3": 6.38, "formation_energy_eV_per_atom": -0.843, "band_gap_eV": 0.0, "magnetic_order": "none"}, "structure": {"cell": {"a": 3.092, "c": 14.002}, "sites": [["Ti", "4f", "1/3", "2/3", 0.5783], ["In", "2c", "1/3", "2/3", 0.25], ["C", "2a", 0, 0, 0]], "relaxed_in": "HSEsol", "starting_structure": "a calculated one from the Materials Project", "before_relaxation": {"space_group": "P6_3/mmc", "cell": {"a": 3.136, "c": 14.131}, "sites": [["Ti", "4f", "1/3", "2/3", 0.5788], ["In", "2c", "1/3", "2/3", 0.25], ["C", "2a", 0, 0, 0]]}}, "notes_on_the_results": {"notes": ["Relaxed Ti₂InC: space group P6_3/mmc, 8 atoms in the primitive cell, 14.49 Å³ per atom, 6.38 g/cm³", "Neighbours: Ti has 3 C at 2.09 Å, 9 Ti (3 at 2.83 and 6 at 3.09 Å) and 3 In at 2.99 Å. In has 6 Ti at 2.99 Å and 6 In at 3.09 Å [anticuboctahedron]. C has 6 Ti at 2.09 Å [CTi₆ octahedron, angles 85 to 95°].", "Formation energy: −0.843 eV per atom, from ω-Ti (space group P6/mmm, ferrimagnetic in the lowest state that our search found in HSEsol, unlike the real metal; HSEsol puts this form 27 meV per atom lower than hcp Ti), tetragonal In (space group I4/mmm) and graphite (space group P6_3/mmc).", "Magnetism: no moments. No lower state with moments came from a search in r²SCAN, or from a start with high spins in HSEsol.", "r²SCAN had relaxed the crystal to 15.01 Å³ per atom.", "Band gap (HSEsol): none, so it is a metal."]}, "run_times": {"this_calculation": ["r²SCAN single point, 7 runs (8 atoms): from 4 s (128 k-points) to 12 s (1,024 k-points) on 4 vCPUs, summing to 52 s.", "r²SCAN relaxation (8 atoms, 432 k-points, 5 steps): 9 s on 4 vCPUs (AMD EPYC).", "HSEsol single point, 3 runs (8 atoms, 128 k-points): from 26 s to 42 s (spin-polarised) on 16 vCPUs (AMD EPYC), summing to 1.8 min.", "HSEsol relaxation (8 atoms, 128 k-points, 6 steps): 94 s on 16 vCPUs (AMD EPYC).", "Together these used 58 vCPU-minutes."]}}